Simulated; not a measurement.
{"formula": "CoAsS", "space_group": "P2_13", "property": "piezoelectric response", "method": {"name": "r²SCAN, from the Berry phases and stresses of strained cells, the Born charges and the vibrations at Γ, at 0 K", "program": "dft", "known_error": "In our tests of r²SCAN on three crystals like wurtzite, d₃₃ was 2 to 20% from the measured one, and a soft crystal's coefficients, or those whose electrons' and atoms' parts largely cancel, can be much further off."}, "notes": ["The coefficients are the independent ones of one domain, in Voigt's notation, with x along a and y in the plane of a and b. e is for a held strain, and d for a free crystal. Both change sign in the inverted crystal.", "The remaining notes are on the crystal's structure and ground state.", "A real form can lie above another if it is made at high pressure or temperature. DFT can also misrank two forms, as r²SCAN puts rutile above anatase, and hcp Co above bcc.", "The gap in r²SCAN is typically 20 to 30% too narrow, by our tests."], "caution": "The crystal's structure or ground state is in some doubt; see the notes after the results.", "structure": {"cell": {"a": 5.561}, "sites": [["Co", "4a", 0.0065, 0.0065, 0.0065], ["As", "4a", 0.3798, 0.3798, 0.3798], ["S", "4a", 0.6176, 0.6176, 0.6176]], "relaxed_in": "r²SCAN", "starting_structure": "a calculated one from the Materials Project"}, "values": {"largest_longitudinal_e_C_per_m2": 0.15, "largest_longitudinal_d_pC_per_N": 0.7, "largest_shear_d_pC_per_N": 1.2, "size_of_hydrostatic_d_pC_per_N": 0.0, "largest_longitudinal_g_mV_m_per_N": 3.5, "largest_thickness_coupling_k2_percent": 0.0, "largest_shear_thickness_coupling_k2_percent": 0.1, "largest_clamped_film_e31f_C_per_m2": 0.14, "largest_harvesting_figure_GPa": 0.1, "e_C_per_m2": {"e14": -0.13}, "d_pC_per_N": {"d14": -1.2}, "elastic_constants_GPa": {"C11": 344, "C12": 42.0, "C44": 103}}, "ground_state": {"method": "r²SCAN", "program": "dft", "energy_above_hull_meV_per_atom": 12, "magnetic_order": "none"}, "notes_on_the_results": {"notes": ["The longitudinal e is largest in size along [111], at −0.15 C/m². Of that, −0.05 comes from the electrons with the atoms held, and −0.10 from the atoms' shifts, to which the vibration at 274 cm⁻¹ (48% As, 28% Co and 24% S, by kinetic energy) gives −0.20.", "A plate's most nearly longitudinal thickness vibration has a coupling k² of under 0.1%, however the plate is cut. A shear thickness vibration's k² is up to 0.1%, with the normal along (x, y, z) = (0.71, 0.00, 0.71). Its motion is along (x, y, z) = (0.00, 1.00, 0.00), with an e of 0.13 C/m² in size and a stiffness at zero field of 103 GPa. The static permittivity along that normal is 22.9.", "In a film that its substrate holds in the plane, the transverse coefficient e₃₁,f, which is the charge on its faces for a stretch in the plane, is up to 0.14 C/m² in size, with the film's normal along (x, y, z) = (0.35, 0.35, 0.87). With that normal, e₃₁,f is +0.14 C/m² for a stretch along (x, y, z) = (0.71, −0.71, 0.00), against 0.00 for one across that. Of the +0.14, +0.05 comes from the electrons with the atoms held, and +0.09 from the atoms' shifts, to which the vibration at 274 cm⁻¹ (48% As, 28% Co and 24% S, by kinetic energy) gives +0.19. The harvesting figure e₃₁,f²/ε is up to 0.10 GPa, with the normal along (x, y, z) = (0.35, 0.35, 0.87), where the film's relative permittivity is 22.9.", "In size, the largest longitudinal d is 0.7 pC/N, along [111]. The largest voltage coefficient g of a plate with electrodes on its faces, which is d over the free crystal's permittivity, both along its normal, is 3.5 mV m/N, along [111]. The largest shear coefficient of any cut is 1.2 pC/N in size, with the field along [001], and the shear in the plane normal to the field. The crystal isn't polar, so an equal pressure on all sides gives no polarisation.", "The remaining notes are on the crystal's structure and ground state.", "The crystal lies 12 meV per atom above another structure of this formula, one from the Materials Project in space group Pmn2_1."]}, "run_times": {"this_property": ["r²SCAN DFPT Γ-point phonons, permittivity and Born charges with their ground state (12 atoms, 128 k-points, further k-points of its own for the field's response): 57 s on 16 vCPUs (Intel Xeon).", "r²SCAN single point with Berry-phase polarisation, 3 runs (12 atoms, 6×6×6 k-mesh): 15 to 34 s each on 4 vCPUs (AMD EPYC), summing to 83 s.", "Together these used 21 vCPU-minutes."]}}